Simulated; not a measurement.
{"formula": "La3Fe2Cr2CmO12", "space_group": "Pmm2", "property": "magnetic ordering temperature, exchange couplings and magnons", "method": {"name": "r²SCAN linear response, with a classical Monte Carlo", "program": "The DFT code and UppASD 6.0.2", "known_error": "On insulators it came within a fifth of the measured ordering temperature for 10 of 16 in our first test, but within a quarter for only 3 of 11 in a second, where it gave 0.5 to 5 times the measured one."}, "notes": ["These values belong to the calculated collinear order, which may well not be the real one, and another order would have others.", "The spins are turned slightly, with all the electrons free to relax, and the energy is mapped on E = −Σ J e·e over pairs of unit vectors, so a positive J favours parallel spins.", "The response is on a k-mesh of 45 points, with 412 empty bands and a smearing of 0.05 eV.", "The response leaves out the U with which the crystal was relaxed.", "The Curie–Weiss temperature is much rougher than an ordering temperature, and can have the wrong sign where couplings compete.", "For Cr, Mn, Fe and Ni, r²SCAN's couplings are about 1.1 to 1.7 times too strong (judging by Alaei et al., arXiv:2504.15764). Classical spins order too low, which partly hides that in the temperature.", "The remaining notes are on the crystal's structure and ground state.", "Nearly all the compounds of Cm from which the hull is built are copies of like elements' compounds, so a missing competing phase is likelier than usual.", "In our tests on oxides, the gap in r²SCAN with a U missed measured ones by 0.5 eV on average, and was about as often too wide as too narrow.", "r²SCAN+U can choose the wrong magnetic order, or give one to a crystal that really has none."], "caution": "Some of these results are doubtful; see the notes after them.", "structure": {"cell": {"a": 3.948, "b": 7.744, "c": 7.743}, "sites": [["La", "1a", 0, 0, 0], ["La", "1a", 0, 0, 0.4967], ["La", "1b", 0, 0.5, 0.0056], ["Fe", "2h", 0.5, 0.2516, 0.7479], ["Cr", "2h", 0.5, 0.2512, 0.2532], ["Cm", "1b", 0, 0.5, 0.5004], ["O", "1c", 0.5, 0, 0.1995], ["O", "1c", 0.5, 0, 0.8017], ["O", "1d", 0.5, 0.5, 0.3074], ["O", "1d", 0.5, 0.5, 0.6919], ["O", "2g", 0, 0.2542, 0.7482], ["O", "2g", 0, 0.2543, 0.2551], ["O", "2h", 0.5, 0.3011, 0.0035], ["O", "2h", 0.5, 0.1956, 0.4981]], "relaxed_in": "r²SCAN+U (U = 2.5 eV on Fe and 1 eV on Cr)", "starting_structure": "a guess, made by putting other elements into another crystal's structure, with its cell estimated from like compounds, by learned potentials and a fit to DFT's volumes"}, "values": {"neel_temperature_K": null}, "ground_state": {"method": "r²SCAN+U", "program": "dft", "energy_above_hull_meV_per_atom": 46, "magnetic_order": "antiferromagnetic"}, "notes_on_the_results": {"notes": ["Because of the f moments of Cm, none of the figures below is given as a value.", "In this calculation it is an insulator. Its spins are Fe 4.70, Cr 2.92 and Cm 6.98 μB, with what they induce around them. Spin–orbit coupling is left out, and the functional describes the f moments of Cm badly, so what follows may be far from the truth.", "The chief couplings in meV, each with the first atom's number of such neighbours and how their spins lie: Fe–Cm −3.7 (2 at 3.36 Å, half opposed); Cr–Cm −4.1 (2 at 3.36 Å, half opposed); Fe–Cr −12.4 (1 at 3.83 Å, opposed), −6.2 (1 at 3.91 Å, parallel); Fe–Fe −43.0 (1 at 3.85 Å, opposed), −37.7 (1 at 3.90 Å, opposed), −44.9 (2 at 3.95 Å, opposed); Cr–Cr −11.2 (1 at 3.85 Å, opposed), −10.7 (1 at 3.89 Å, opposed), −23.6 (2 at 3.95 Å, opposed).", "All of one atom's couplings add up to: Fe +192, Cr +75.5, Cm +6.18 meV. In such a sum each counts as positive where it favours this order. The model fades them out between 7 and 14 Å, and each sum is of the faded ones, though the chief couplings are given whole. In the model, parallel spins lie 117 meV per spin above this order, with the structure held.", "Cooled in UppASD, the model ends in a spiral or canted state, 0.93 meV per spin below this order. That gain is 1.7% of the cooled state's energy. In that state the Fe–Cr pairs at 3.91 Å that are parallel in this order have a mean cosine of −1.00, and the Fe–Fe pairs at 7.74 Å that are opposed in this order have a mean cosine of +1.00.", "In a classical Monte Carlo (UppASD) the cooled state orders at 398 K, against 713 K in mean field. That state isn't the collinear order that was calculated. Couplings from small turns may not hold so far from the calculated order, so they suggest only that turning some spins would lower it. In one direction its order has next to no stiffness, since its layers or chains are hardly coupled or since couplings cancel, and a lone layer or chain of such spins never quite orders. So the Monte Carlo's figure is only an estimate: the temperature at which the order spreads across the finite sample that was simulated, or across one of its layers. Whether and where the real crystal orders would depend on its anisotropy and on quantum fluctuations, which are left out. The Curie–Weiss temperature is −414 K for these classical spins.", "With the same couplings, quantum spins that all had one S would have mean-field and Curie–Weiss temperatures (S + 1)/S times as large as these classical ones. But the model's moments differ in size, and if the real spins do too, no such factor holds.", "The remaining notes are on the crystal's structure and ground state.", "The crystal's relaxation moved far from the starting structure."]}, "run_times": {"this_property": ["r²SCAN single point (40 atoms, 32 k-points, spin-polarised, light settings): 17 s on 16 vCPUs (AMD EPYC).", "r²SCAN single point with exchange couplings (40 atoms, 45 k-points, spin-polarised): 33 min on 32 vCPUs (Intel Xeon).", "UppASD, classical Heisenberg Monte Carlo temperature scan with the model's ground state (10 spins and 1,190 couplings per cell, supercells of some thousands of spins): 74 s on 16 vCPUs (Intel Xeon).", "Together these used 18 vCPU-hours."]}}